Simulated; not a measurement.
{"formula": "YBr3", "space_group": "R-3", "property": "refractive index and optical absorption", "method": {"name": "r²SCAN+rVV10 by independent particles, moved to HSE06's gap, without excitons, local fields, phonons or spin–orbit coupling", "program": "dft", "known_error": "In our tests on 54 crystals with direct gaps over 1.2 eV, it missed the refractive index measured below the gap by 3% on average, while Abbe numbers were about a quarter too high, and absorption near the edge was often only half the measured."}, "notes": ["Local fields would lower the index and the absorption most for light polarised perpendicular to its layers. In our tests on four layered semiconductors, that index less the one within the layers was 0.2 to 0.6 too high, so a large birefringence may be half the real one, and a small one many times too small or of the wrong sign.", "The onsets rest on HSE06's gap, which is too narrow in such halides, and leave out excitons, which lower a real edge and so take back part of that error. In our tests on five, that gap lay from 1.5 eV under the measured edge of absorption to 0.3 above it.", "Coordinates of k are in the reciprocal axes of the conventional cell.", "The remaining notes are on the crystal's structure and ground state.", "The gap of a halide in r²SCAN+rVV10 is typically 25 to 35% too narrow, by our tests."], "caution": "Some of these results are doubtful; see the notes after them.", "values": {"refractive_index_at_long_wavelengths": 1.86, "electronic_permittivity": 3.47, "refractive_index_at_589_nm": 1.91, "refractive_index_at_589_nm_by_polarisation": {"across c": 1.92, "along c": 1.89}, "birefringence_at_long_wavelengths": 0.026, "birefringence_at_589_nm": 0.029, "abbe_number": 27, "onset_of_direct_absorption_at_1_per_μm_eV": 5.23, "onset_above_band_gap_eV": 0.27, "onset_of_direct_absorption_at_10_per_μm_eV": 5.38, "direct_absorption_at_589_nm_per_μm": 0, "efficiency_of_an_ideal_solar_cell_0.5_μm_thick_by_direct_absorption_percent": 0.0}, "structure": {"cell": {"a": 7.064, "c": 18.998}, "sites": [["Y", "6c", 0, 0, 0.1663], ["Br", "18f", 0.0009, 0.3501, 0.4163]], "relaxed_in": "r²SCAN+rVV10", "starting_structure": "a calculated one from the Materials Cloud three-dimensional crystals database, as copied in the data set Massive Atomic Diversity"}, "ground_state": {"method": "r²SCAN+rVV10", "program": "dft", "energy_above_hull_meV_per_atom": 0, "magnetic_order": "none"}, "notes_on_the_results": {"notes": ["Every transition is moved up by 0.75 eV, which makes the least direct gap 5.22 eV, as in HSE06. The band gap in HSE06 is 4.96 eV, and without phonons nothing is absorbed between the two.", "The transition across r²SCAN+rVV10's least direct gap, at the zone-boundary point k = (0, 0.5, 1), is forbidden or nearly so: its Kane energy 2|p|²/m is under 0.01 eV. The first transition at that point whose mean Kane energy is 1 eV or more lies 0.48 eV higher.", "The polarisations' onsets lie close together: their spread, from where one reaches 1 per μm to where all do, is 0.03 eV.", "Up to 12 eV, the mean ε₂, smoothed, has peaks of 5.2 at 5.8 eV, 5.7 at 8.0 eV and 4.5 at 9.4 eV.", "Spin–orbit coupling, which is left out, narrows the least direct gap by 0.08 eV, and may move the onsets by as much."]}, "run_times": {"this_property": ["HSE06 single point with band energies (8 atoms, 25 k-points, bands at 3 k-points): 9 s on 16 vCPUs (AMD EPYC).", "r²SCAN+rVV10 single point with independent-particle optics, 2 runs (8 atoms, 4×4×4 k-mesh): 21 s (1 k-point for the optics, 33 empty bands) and 4.5 min (58 empty bands) on 4 vCPUs (AMD EPYC).", "Together these used 22 vCPU-minutes."]}}